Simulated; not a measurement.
{"formula": "Cs4Ac3BiS8", "space_group": "R-3m", "property": "refractive index and optical absorption", "method": {"name": "r²SCAN with spin–orbit coupling, by independent particles, with the shift that would give HSE06's gap without the coupling, and without excitons, local fields or phonons", "program": "dft", "known_error": "In our tests it missed 15 measured gaps of compounds of Tl, Pb or Bi by 0.4 eV on average, mostly too low, and eight refractive indices were 4% too high."}, "notes": ["Each transition is smeared by 0.1 eV, which limits how well an onset is placed.", "The remaining notes are on the crystal's structure and ground state.", "Without spin–orbit coupling, the gap in r²SCAN+rVV10 of a compound of Pb, Bi or Po can be far wider than the real one, as it is in PbTe and Bi₂Te₃.", "With spin–orbit coupling a gap in r²SCAN+rVV10 is usually too narrow, so it needn't be nearer the real one than the gap without."], "values": {"refractive_index_at_long_wavelengths": 2.24, "electronic_permittivity": 5.02, "refractive_index_at_589_nm": 2.4, "refractive_index_at_589_nm_by_polarisation": {"across c": 2.45, "along c": 2.3}, "birefringence_at_long_wavelengths": 0.103, "birefringence_at_589_nm": 0.145, "abbe_number": 8.4, "onset_of_direct_absorption_at_1_per_μm_eV": 2.99, "onset_above_band_gap_eV": 0.11, "onset_of_direct_absorption_at_10_per_μm_eV": 3.08, "direct_absorption_at_589_nm_per_μm": 0, "efficiency_of_an_ideal_solar_cell_0.5_μm_thick_by_direct_absorption_percent": 4.5}, "structure": {"cell": {"a": 8.758, "c": 24.181}, "sites": [["Cs", "3a", 0, 0, 0], ["Cs", "9e", 0.5, 0, 0], ["Bi", "3b", 0, 0, 0.5], ["Ac", "9d", 0.5, 0, 0.5], ["S", "6c", 0, 0, 0.2323], ["S", "18h", 0.1616, 0.8384, 0.5644]], "relaxed_in": "r²SCAN+rVV10", "starting_structure": "a calculated one from the Alexandria database"}, "ground_state": {"method": "r²SCAN+rVV10", "program": "dft", "energy_above_hull_meV_per_atom": 7, "magnetic_order": "none"}, "notes_on_the_results": {"notes": ["Every transition is moved up by 0.49 eV, which without the coupling would make the least direct gap 3.62 eV, as in HSE06. The coupling narrows r²SCAN's least direct gap by 0.63 eV, to 2.50 eV, which the shift makes 2.99 eV. It narrows r²SCAN's band gap by 0.47 eV, and the same change turns the 3.35 eV in HSE06 into 2.88 eV. The calculated cell is nearly 4 copies of a smaller one, whose bands it folds together, so the least direct gap here may be an indirect gap of that smaller cell.", "Up to 10 eV, the mean ε₂, smoothed by 0.1 eV, has peaks of 4.1 at 3.8 eV, 5.8 at 5.3 eV and 6.2 at 7.4 eV.", "Sunlight (AM1.5G) offers 2.6 mA/cm² above the band gap of 2.88 eV, of which a film 500 nm thick on a mirror, with no reflection at its front, absorbs 1.9 by direct transitions. With only the radiative loss of a perfect absorber with that gap, a film's efficiency would be 4.5%.", "Without the coupling, by the same functional and shift, absorption would reach 1 per μm at 3.66 eV, which is 0.31 eV above its band gap of 3.35 eV; the index at 589 nm would be 2.34; the Abbe number would be 12.9; a film's efficiency would be 0.6%."]}, "run_times": {"this_property": ["r²SCAN single point, 2 runs (16 atoms): 21 s (25 k-points) and 45 s (108 k-points) on 4 vCPUs (Intel Xeon).", "r²SCAN single point with band energies (16 atoms, 25 k-points, bands at 29 k-points): 15 s on 16 vCPUs (Intel Xeon).", "r²SCAN single point with band energies (16 atoms, 25 k-points, bands at 17 k-points): 35 s on 4 vCPUs (Intel Xeon).", "HSE06 single point with band energies (16 atoms, 25 k-points, bands at 3 k-points): 38 s on 32 vCPUs (Intel Xeon).", "r²SCAN+SOC single point with band energies (16 atoms, 25 k-points, with a search for the band edges over many further k-points): 11 min on 16 vCPUs (Intel Xeon).", "r²SCAN+SOC single point with independent-particle optics (16 atoms, 50 k-points, 1,350-point k-mesh for the optics, 256 empty bands): 34 min on 32 vCPUs (AMD EPYC).", "r²SCAN single point with independent-particle optics (16 atoms, 50 k-points, 1,350-point k-mesh for the optics, 128 empty bands): 5.0 min on 16 vCPUs (Intel Xeon).", "r²SCAN single point with independent-particle optics (16 atoms, 50 k-points, 128 empty bands, k·p interpolation between the k-points): 23 min on 4 vCPUs (Intel Xeon).", "Together these used 24 vCPU-hours."]}}